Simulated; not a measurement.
{"formula": "La2CoZnSb", "space_group": "P4/mmm", "property": "Bader charges", "method": {"name": "r²SCAN+rVV10, with Bader's analysis of the density", "program": "our DFT code", "known_error": "In our tests on over 100 crystals, our DFT code's and VASP's mean charges of an element differed by 0.01 e in the median, and by about 0.3 e at most, in perchlorates, where our DFT code's match a calculation with all the electrons."}, "notes": ["A Bader charge is not an oxidation state: in a salt it's usually smaller, and in an alloy it also counts how the atoms share the space.", "Our own script averages the atoms' charges, and gives any maximum of the density on a bond between two like atoms of a non-metal or metalloid to those atoms.", "Electrons between the atoms, as in an electride, count as an atom's unless the density has a maximum there.", "The values leave out spin–orbit coupling.", "The remaining notes are on the crystal's structure and ground state.", "r²SCAN puts the magnetic metals Cr, Fe and Co too low in energy beside many of their compounds, so one that has been made can seem unstable, most of all where that element is among its competing phases."], "values": {"mean_charges_e": {"La": 1.28, "Co": -0.96, "Zn": -0.08, "Sb": -1.52}, "mean_basin_volumes_Å3": {"La": 23.4, "Co": 16.9, "Zn": 19.7, "Sb": 41.4}}, "structure": {"cell": {"a": 5.189, "c": 4.635}, "sites": [["La", "2e", 0, 0.5, 0.5], ["Co", "1b", 0, 0, 0.5], ["Zn", "1a", 0, 0, 0], ["Sb", "1c", 0.5, 0.5, 0]], "relaxed_in": "r²SCAN+rVV10", "starting_structure": "a calculated one from the Alexandria database"}, "ground_state": {"method": "r²SCAN+rVV10", "program": "our DFT code", "energy_above_hull_meV_per_atom": 150, "magnetic_order": "none"}, "run_times": {"this_property": ["Our DFT code, r²SCAN+rVV10 single point with Bader charges (5 atoms, 686 k-points): 37 s on 4 vCPUs (Intel Xeon)."]}}